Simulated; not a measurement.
{"material": "PdSb₂ on β-Ga₂O₃(001)", "family": "contacts to zinc oxide and gallium oxide", "design": {"semiconductor": "beta-Ga2O3", "face": "(001)", "contact": "PdSb2"}, "name": "PdSb₂ on β-Ga₂O₃(001)", "semiconductor": "beta-Ga2O3", "semiconductor_face": "(001)", "contact": "PdSb2", "contact_structure": "relaxed from COD 9012347", "contact_space_group": "Pa-3", "spin": "none, so any magnetic order is left out", "terminating_element": null, "segregated_element": null, "method": "Periodic cells of alternating semiconductor and contact, each with two interfaces and its own orientation of the contact, which takes the strain. The learned potential PET-MAD chose each cell's endings and arrangement. The DFT code then relaxed all but the semiconductor's middle in r²SCAN (PAW, 480 eV). A barrier joins r²SCAN's Fermi level to the bulk's HSE06 band edges through the electrostatic potential in that middle. It and the interface energy are means of the cell's two interfaces. The interface energy is against the bulk semiconductor and the strained contact, whose strain energy is the learned potential's, at the chemical potentials given, which are in the middle of any range that is left free, and against the pure element for any added atoms. That with no reservoir has each cell at the potentials that favour it least, of those that the two crystals allow. A relaxation has settled once its forces are under 0.12 eV/Å and the next step promises under 0.03 eV, or once they are under 0.35 eV/Å and two steps have gained under 0.03 eV.", "check_against_measurements": {"summary": "This method failed its comparison with measurements on such contacts. Against published electron barriers of 28 contacts on ZnO and β-Ga₂O₃, it was 0.57 eV off (root mean square), and 0.28 eV too low on average. The difference between two contacts was 0.75 eV off, which is worse than the 0.25 eV of predicting none, as it makes barriers vary with the metal far more than measured ones do. Compounds and interface energies are unchecked. That comparison came before the search was made to favour stoichiometric faces, and a rerun of most of its cases was still worse than predicting none. The calculated gaps of ZnO and β-Ga₂O₃ are only 2.50 and 4.19 eV, against a measured 3.35 (as quoted in Allen's thesis, University of Canterbury, 2008) and 4.88 (as quoted by Mock et al., Physical Review B 96, 245205, 2017), so hole barriers are probably too low. So these values are this method's, and aren't known to be a real contact's.", "properties": {}}, "notes": ["every interface is clean and at 0 K; the search lets the outer 3 to 4 Å of each crystal mix, which for a reactive metal can take up most or all of the contact, as that may be only 11 Å thick", "the search is short and can miss the lowest arrangement, and the barriers have no image lowering or band bending", "the k-mesh is shifted to leave out the zone's centre, so states at a band's very edge aren't sampled; a negative barrier means that the Fermi level lies in the band, and its size is rough", "in choosing the cells, any more or less O than a stoichiometric face has was priced at whichever end of the semiconductor's range of chemical potentials favours it least"], "caution": "Some of these results are doubtful; see the notes after them.", "electron_barrier_eV": 1.22, "hole_barrier_eV": 2.96, "hse06_band_gap_eV": 4.19, "interface_energy_J_per_m2": 1.57, "interface_energy_with_no_reservoir_J_per_m2": 1.7, "values_are": "means over the cells", "cells_without_a_result": 0, "barrier_standard_error_eV": 0.19, "barrier_standard_error_is": "from the 0.27 eV by which such a contact's cells usually scatter", "chemical_potentials_against_the_elements_eV": {"Ga": -2.61, "O": -1.74, "Pd": -0.52, "Sb": -0.26}, "cells": [{"contact_face": "(100)", "contact_strains_percent": [-6.1, -6.9], "area_angstrom2": 74.5, "formula": "Ga64O96Pd17Sb31", "electron_barrier_eV": 1.19, "hole_barrier_eV": 3.0, "interface_energy_J_per_m2": 1.53, "k_mesh": [4, 2, 1], "largest_force_eV_per_angstrom": 0.075, "relaxation_settled": true, "thickest_mixed_layer_angstrom": 0.0, "contact_atoms": 48, "contact_atoms_over_3.6_angstrom_from_the_semiconductors": 33, "structure_from_the_learned_potential": {"lattice_angstrom": [[-6.077, 0.0, 0.0], [0.0, -12.256, 0.0], [1.021, -5.309, 37.296]], "species": ["Sb", "Sb", "Sb", "Sb", "Pd", "Pd", "Pd", "Pd", "Sb", "Sb", "Sb", "O", "O", "O", "O", "Ga", "Ga", "Ga", "Ga", "O", "O", "O", "O", "Ga", "Ga", "Ga", "Ga", "O", "O", "O", "O", "O", "O", "O", "O", "Ga", "Ga", "Ga", "Ga", "O", "O", "O", "O", "Ga", "Ga", "Ga", "Ga", "O", "O", "O", "O", "O", "O", "O", "O", "Ga", "Ga", "Ga", "Ga", "O", "O", "O", "O", "Ga", "Ga", "Ga", "Ga", "O", "O", "O", "O", "O", "O", "O", "O", "Ga", "Ga", "Ga", "Ga", "O", "O", "O", "O", "Ga", "Ga", "Ga", "Ga", "O", "O", "O", "O", "O", "O", "O", "O", "Ga", "Ga", "Ga", "Ga", "O", "O", "O", "O", "Ga", "Ga", "Ga", "Ga", "O", "O", "O", "O", "O", "O", "O", "O", "Ga", "Ga", "Ga", "Ga", "O", "O", "O", "O", "Ga", "Ga", "Ga", "Ga", "O", "O", "O", "O", "O", "O", "O", "O", "Ga", "Ga", "Ga", "Ga", "O", "O", "O", "O", "Ga", "Ga", "Ga", "Ga", "O", "O", "O", "O", "O", "O", "O", "O", "Ga", "Ga", "Ga", "Ga", "O", "O", "O", "O", "Ga", "Ga", "Ga", "Ga", "O", "O", "O", "O", "Pd", "Sb", "Sb", "Sb", "Pd", "Sb", "Pd", "Pd", "Pd", "Sb", "Sb", "Sb", "Sb", "Sb", "Sb", "Sb", "Sb", "Pd", "Pd", "Pd", "Pd", "Sb", "Sb", "Sb", "Sb", "Sb", "Sb", "Sb", "Sb", "Pd", "Pd", "Pd", "Pd", "Sb", "Sb", "Sb", "Sb"], "cartesian_positions_angstrom": [[-2.254, -3.044, -14.161], [-4.972, -4.262, -14.034], [-2.117, -9.556, -13.918], [-5.445, -10.908, -13.744], [-1.217, -5.371, -13.53], [-1.697, -12.075, -12.931], [-4.437, -8.563, -12.878], [-6.124, -2.175, -12.87], [-3.424, -6.212, -12.512], [-3.89, -1.162, -12.081], [-0.536, -7.465, -12.041], [-1.488, -12.123, -10.745], [-4.437, -12.058, -10.687], [-0.077, -6.011, -10.634], [-3.104, -6.026, -10.576], [-0.057, -2.737, -10.384], [-4.497, -8.899, -10.294], [-3.124, -2.761, -10.092], [-1.416, -8.908, -10.017], [-1.584, -3.754, -10.006], [-4.64, -3.809, -9.941], [-2.959, -9.85, -9.933], [-5.984, -9.936, -9.862], [-6.046, -11.86, -9.61], [-2.941, -11.765, -9.511], [-1.545, -5.613, -9.429], [-4.633, -5.676, -9.427], [-6.059, -1.468, -8.932], [-4.577, -7.598, -8.868], [-3.021, -1.443, -8.787], [-1.528, -7.549, -8.757], [-4.536, -11.645, -8.133], [-1.496, -11.638, -8.125], [-3.055, -5.492, -8.099], [-0.023, -5.493, -8.082], [-4.541, -1.261, -7.438], [-1.507, -1.282, -7.439], [-3.053, -7.431, -7.41], [-0.015, -7.428, -7.389], [-1.516, -3.199, -7.151], [-4.544, -3.182, -7.132], [-3.044, -9.339, -7.122], [-0.016, -9.33, -7.099], [-4.57, -10.33, -6.814], [-1.528, -10.332, -6.786], [-6.065, -4.141, -6.784], [-3.034, -4.164, -6.777], [-4.565, -7.048, -6.274], [-3.023, -0.917, -6.26], [-1.535, -7.036, -6.253], [0.008, -0.939, -6.287], [-4.56, -10.774, -5.036], [-3.038, -4.647, -5.025], [-1.52, -10.786, -5.022], [0.002, -4.64, -5.031], [-4.557, -7.505, -4.484], [-3.038, -1.377, -4.484], [-1.519, -7.505, -4.484], [0.0, -1.377, -4.484], [-4.557, -2.371, -4.196], [-3.038, -8.498, -4.196], [-1.519, -2.371, -4.196], [0.0, -8.498, -4.196], [-4.557, -4.28, -3.866], [-3.038, -10.408, -3.866], [-1.519, -4.28, -3.866], [0.0, -10.408, -3.866], [-4.557, -6.171, -3.178], [-3.038, -0.043, -3.178], [-1.519, -6.171, -3.178], [0.0, -0.043, -3.178], [-4.557, -10.242, -2.462], [-3.038, -4.115, -2.462], [-1.519, -10.242, -2.462], [0.0, -4.115, -2.462], [-4.557, -12.133, -1.775], [-3.038, -6.005, -1.775], [-1.519, -12.133, -1.775], [0.0, -6.005, -1.775], [-4.557, -1.787, -1.445], [-3.038, -7.915, -1.445], [-1.519, -1.787, -1.445], [0.0, -7.915, -1.445], [-4.557, -8.908, -1.156], [-3.038, -2.78, -1.156], [-1.519, -8.908, -1.156], [0.0, -2.78, -1.156], [-4.557, -5.652, -0.616], [-3.038, -11.78, -0.616], [-1.519, -5.652, -0.616], [0.0, -11.78, -0.616], [-4.557, -9.376, 0.616], [-3.038, -3.248, 0.616], [-1.519, -9.376, 0.616], [0.0, -3.248, 0.616], [-4.557, -6.119, 1.156], [-3.038, -12.247, 1.156], [-1.519, -6.119, 1.156], [0.0, -12.247, 1.156], [-4.557, -0.985, 1.445], [-3.038, -7.113, 1.445], [-1.519, -0.985, 1.445], [0.0, -7.113, 1.445], [-4.557, -2.894, 1.775], [-3.038, -9.022, 1.775], [-1.519, -2.894, 1.775], [0.0, -9.022, 1.775], [-4.557, -4.785, 2.462], [-3.038, -10.913, 2.462], [-1.519, -4.785, 2.462], [0.0, -10.913, 2.462], [-4.557, -8.857, 3.178], [-3.038, -2.729, 3.178], [-1.519, -8.857, 3.178], [0.0, -2.729, 3.178], [-4.557, -10.747, 3.866], [-3.038, -4.619, 3.866], [-1.519, -10.747, 3.866], [0.0, -4.619, 3.866], [-4.557, -0.401, 4.196], [-3.038, -6.529, 4.196], [-1.519, -0.401, 4.196], [0.0, -6.529, 4.196], [-4.557, -7.522, 4.484], [-3.038, -1.394, 4.484], [-1.519, -7.522, 4.484], [0.0, -1.394, 4.484], [-4.551, -4.24, 5.022], [-3.037, -10.371, 5.028], [-1.525, -4.242, 5.022], [-0.0, -10.372, 5.027], [-4.545, -7.978, 6.277], [-3.039, -1.821, 6.275], [-1.53, -7.974, 6.282], [0.001, -1.834, 6.281], [-4.557, -4.744, 6.769], [-1.516, -4.744, 6.77], [-6.076, -10.86, 6.781], [-3.036, -10.851, 6.783], [-6.074, -5.741, 6.998], [-1.521, -11.828, 7.118], [-4.553, -11.825, 7.113], [-3.037, -5.699, 7.17], [-1.53, -1.471, 7.427], [-4.549, -1.465, 7.428], [-6.074, -7.619, 7.421], [-3.037, -7.605, 7.444], [-1.552, -3.396, 8.063], [-4.526, -3.395, 8.066], [-6.073, -9.525, 8.088], [-3.03, -9.526, 8.117], [-0.003, -1.343, 8.858], [-4.552, -7.486, 8.865], [-3.056, -1.359, 8.887], [-1.496, -7.472, 8.891], [-0.009, -3.236, 9.372], [-1.519, -9.4, 9.44], [-3.058, -3.336, 9.433], [-4.551, -9.402, 9.452], [-6.051, -5.119, 9.55], [-1.501, -11.29, 9.867], [-4.548, -11.279, 9.855], [-3.001, -5.254, 10.079], [-4.622, -6.168, 10.224], [-3.037, -0.034, 10.242], [-1.367, -6.134, 10.252], [-6.055, -0.042, 10.283], [-1.555, -3.017, 10.584], [-6.081, -9.135, 10.626], [-4.58, -3.032, 10.635], [-3.042, -9.003, 10.69], [-5.817, -6.196, 12.426], [-1.706, -2.406, 12.467], [-5.037, -3.615, 12.496], [-0.088, -8.734, 12.562], [-5.704, -0.856, 12.626], [-2.858, -9.491, 12.629], [-2.696, -0.015, 12.724], [-4.88, -10.672, 13.771], [-3.001, -4.054, 14.049], [-3.748, -6.734, 14.401], [-4.186, -0.804, 14.829], [-1.025, -5.72, 14.748], [-0.982, -11.928, 14.826], [-1.497, -2.336, 16.231], [-1.509, -8.489, 16.052], [-4.422, -3.906, 16.33], [-4.579, -9.943, 16.29], [-3.771, -1.545, 17.397], [-3.786, -7.588, 17.115], [-0.677, -4.663, 17.276], [-0.768, -10.81, 17.322], [-6.145, -0.944, 18.319], [-6.174, -7.082, 18.081], [-3.115, -11.418, 18.26], [-3.007, -5.333, 18.325], [-3.054, -2.28, 19.875], [-3.172, -8.345, 19.644], [-6.091, -4.0, 19.807], [-6.103, -10.039, 19.726], [-0.676, -1.668, 20.821], [-0.834, -7.678, 20.578], [-3.807, -4.601, 20.882], [-3.773, -10.709, 20.755], [-4.423, -0.837, 21.878], [-4.655, -6.948, 21.668], [-1.434, -11.566, 21.6], [-1.496, -5.343, 21.859]]}, "structure_relaxed_in_r2scan": {"lattice_angstrom": [[-6.077, 0.0, 0.0], [0.0, -12.256, 0.0], [1.181, -5.319, 37.259]], "species": ["Sb", "Sb", "Sb", "Sb", "Pd", "Pd", "Pd", "Pd", "Sb", "Sb", "Sb", "O", "O", "O", "O", "Ga", "Ga", "Ga", "Ga", "O", "O", "O", "O", "Ga", "Ga", "Ga", "Ga", "O", "O", "O", "O", "O", "O", "O", "O", "Ga", "Ga", "Ga", "Ga", "O", "O", "O", "O", "Ga", "Ga", "Ga", "Ga", "O", "O", "O", "O", "O", "O", "O", "O", "Ga", "Ga", "Ga", "Ga", "O", "O", "O", "O", "Ga", "Ga", "Ga", "Ga", "O", "O", "O", "O", "O", "O", "O", "O", "Ga", "Ga", "Ga", "Ga", "O", "O", "O", "O", "Ga", "Ga", "Ga", "Ga", "O", "O", "O", "O", "O", "O", "O", "O", "Ga", "Ga", "Ga", "Ga", "O", "O", "O", "O", "Ga", "Ga", "Ga", "Ga", "O", "O", "O", "O", "O", "O", "O", "O", "Ga", "Ga", "Ga", "Ga", "O", "O", "O", "O", "Ga", "Ga", "Ga", "Ga", "O", "O", "O", "O", "O", "O", "O", "O", "Ga", "Ga", "Ga", "Ga", "O", "O", "O", "O", "Ga", "Ga", "Ga", "Ga", "O", "O", "O", "O", "O", "O", "O", "O", "Ga", "Ga", "Ga", "Ga", "O", "O", "O", "O", "Ga", "Ga", "Ga", "Ga", "O", "O", "O", "O", "Pd", "Sb", "Sb", "Sb", "Pd", "Sb", "Pd", "Pd", "Pd", "Sb", "Sb", "Sb", "Sb", "Sb", "Sb", "Sb", "Sb", "Pd", "Pd", "Pd", "Pd", "Sb", "Sb", "Sb", "Sb", "Sb", "Sb", "Sb", "Sb", "Pd", "Pd", "Pd", "Pd", "Sb", "Sb", "Sb", "Sb"], "cartesian_positions_angstrom": [[-2.118, -3.292, -14.158], [-4.948, -4.195, -13.962], [-2.244, -9.664, -13.956], [-5.517, -10.842, -13.774], [-1.09, -5.697, -13.857], [-1.721, -12.119, -12.939], [-4.458, -8.566, -12.841], [-6.148, -2.128, -12.86], [-3.31, -6.248, -12.557], [-3.942, -1.097, -12.079], [-0.538, -7.455, -11.987], [-1.518, -12.119, -10.71], [-4.466, -12.045, -10.657], [-0.062, -5.999, -10.632], [-3.079, -5.989, -10.602], [-0.031, -2.717, -10.373], [-4.521, -8.918, -10.277], [-3.098, -2.723, -10.151], [-1.452, -8.905, -10.032], [-1.562, -3.728, -9.989], [-4.613, -3.782, -9.923], [-2.988, -9.853, -9.875], [-6.016, -9.929, -9.817], [-6.078, -11.844, -9.591], [-2.958, -11.763, -9.484], [-1.538, -5.588, -9.434], [-4.612, -5.652, -9.448], [-6.061, -1.455, -8.893], [-4.569, -7.58, -8.859], [-3.024, -1.442, -8.773], [-1.53, -7.542, -8.744], [-4.536, -11.635, -8.11], [-1.504, -11.63, -8.097], [-3.05, -5.479, -8.099], [-0.014, -5.48, -8.086], [-4.545, -1.254, -7.445], [-1.509, -1.274, -7.44], [-3.047, -7.412, -7.42], [-0.011, -7.408, -7.406], [-1.515, -3.187, -7.12], [-4.548, -3.171, -7.102], [-3.041, -9.316, -7.085], [-0.009, -9.308, -7.068], [-4.565, -10.312, -6.811], [-1.522, -10.31, -6.785], [-6.066, -4.138, -6.786], [-3.036, -4.149, -6.783], [-4.562, -7.04, -6.266], [-3.026, -0.917, -6.25], [-1.53, -7.024, -6.243], [0.006, -0.938, -6.273], [-4.56, -10.759, -5.025], [-3.038, -4.632, -5.02], [-1.519, -10.769, -5.014], [0.002, -4.629, -5.022], [-4.557, -7.505, -4.484], [-3.038, -1.377, -4.484], [-1.519, -7.505, -4.484], [0.0, -1.377, -4.484], [-4.557, -2.371, -4.196], [-3.038, -8.498, -4.196], [-1.519, -2.371, -4.196], [0.0, -8.498, -4.196], [-4.557, -4.28, -3.866], [-3.038, -10.408, -3.866], [-1.519, -4.28, -3.866], [0.0, -10.408, -3.866], [-4.557, -6.171, -3.178], [-3.038, -0.043, -3.178], [-1.519, -6.171, -3.178], [0.0, -0.043, -3.178], [-4.557, -10.242, -2.462], [-3.038, -4.115, -2.462], [-1.519, -10.242, -2.462], [0.0, -4.115, -2.462], [-4.557, -12.133, -1.775], [-3.038, -6.005, -1.775], [-1.519, -12.133, -1.775], [0.0, -6.005, -1.775], [-4.557, -1.787, -1.445], [-3.038, -7.915, -1.445], [-1.519, -1.787, -1.445], [0.0, -7.915, -1.445], [-4.557, -8.908, -1.156], [-3.038, -2.78, -1.156], [-1.519, -8.908, -1.156], [0.0, -2.78, -1.156], [-4.557, -5.652, -0.616], [-3.038, -11.78, -0.616], [-1.519, -5.652, -0.616], [0.0, -11.78, -0.616], [-4.557, -9.376, 0.616], [-3.038, -3.248, 0.616], [-1.519, -9.376, 0.616], [0.0, -3.248, 0.616], [-4.557, -6.119, 1.156], [-3.038, -12.247, 1.156], [-1.519, -6.119, 1.156], [0.0, -12.247, 1.156], [-4.557, -0.985, 1.445], [-3.038, -7.113, 1.445], [-1.519, -0.985, 1.445], [0.0, -7.113, 1.445], [-4.557, -2.894, 1.775], [-3.038, -9.022, 1.775], [-1.519, -2.894, 1.775], [0.0, -9.022, 1.775], [-4.557, -4.785, 2.462], [-3.038, -10.913, 2.462], [-1.519, -4.785, 2.462], [0.0, -10.913, 2.462], [-4.557, -8.857, 3.178], [-3.038, -2.729, 3.178], [-1.519, -8.857, 3.178], [0.0, -2.729, 3.178], [-4.557, -10.747, 3.866], [-3.038, -4.619, 3.866], [-1.519, -10.747, 3.866], [0.0, -4.619, 3.866], [-4.557, -0.401, 4.196], [-3.038, -6.529, 4.196], [-1.519, -0.401, 4.196], [0.0, -6.529, 4.196], [-4.557, -7.522, 4.484], [-3.038, -1.394, 4.484], [-1.519, -7.522, 4.484], [0.0, -1.394, 4.484], [-4.553, -4.255, 5.012], [-3.037, -10.385, 5.02], [-1.524, -4.256, 5.013], [-0.001, -10.387, 5.018], [-4.546, -7.975, 6.269], [-3.037, -1.824, 6.264], [-1.531, -7.974, 6.271], [-0.0, -1.836, 6.27], [-4.562, -4.748, 6.773], [-1.517, -4.747, 6.776], [-6.076, -10.86, 6.788], [-3.037, -10.851, 6.79], [-6.078, -5.744, 6.987], [-1.522, -11.835, 7.09], [-4.554, -11.834, 7.078], [-3.04, -5.707, 7.132], [-1.529, -1.476, 7.436], [-4.55, -1.472, 7.431], [-6.077, -7.622, 7.434], [-3.036, -7.606, 7.455], [-1.548, -3.396, 8.057], [-4.525, -3.397, 8.056], [-6.078, -9.524, 8.081], [-3.035, -9.522, 8.111], [-0.004, -1.338, 8.838], [-4.554, -7.478, 8.849], [-3.058, -1.357, 8.856], [-1.494, -7.468, 8.87], [0.004, -3.235, 9.383], [-1.531, -9.394, 9.448], [-3.046, -3.339, 9.43], [-4.556, -9.388, 9.465], [-6.042, -5.11, 9.561], [-1.536, -11.286, 9.849], [-4.568, -11.269, 9.816], [-2.984, -5.243, 10.021], [-4.602, -6.153, 10.23], [-3.077, -0.04, 10.231], [-1.355, -6.132, 10.275], [-6.08, -0.018, 10.278], [-1.542, -2.997, 10.576], [-6.092, -9.145, 10.616], [-4.557, -3.028, 10.623], [-3.047, -8.98, 10.691], [-5.806, -6.177, 12.425], [-1.644, -2.384, 12.459], [-4.967, -3.6, 12.512], [-0.086, -8.733, 12.556], [-5.626, -0.825, 12.619], [-2.884, -9.316, 12.679], [-2.572, 0.055, 12.661], [-4.847, -10.66, 13.745], [-2.929, -3.982, 14.142], [-3.828, -6.648, 14.374], [-4.011, -0.673, 14.805], [-1.062, -5.821, 14.746], [-0.932, -12.117, 14.816], [-1.509, -2.468, 16.242], [-1.558, -8.594, 16.047], [-4.469, -3.895, 16.355], [-4.622, -9.958, 16.272], [-3.751, -1.568, 17.396], [-3.816, -7.622, 17.121], [-0.706, -4.772, 17.271], [-0.82, -10.912, 17.251], [-6.128, -0.962, 18.319], [-6.21, -7.173, 18.044], [-3.185, -11.441, 18.282], [-3.059, -5.364, 18.322], [-3.064, -2.297, 19.857], [-3.152, -8.385, 19.631], [-6.139, -4.108, 19.799], [-6.142, -10.09, 19.627], [-0.669, -1.759, 20.752], [-0.802, -7.748, 20.562], [-3.807, -4.612, 20.831], [-3.852, -10.697, 20.794], [-4.468, -0.858, 21.886], [-4.604, -6.973, 21.624], [-1.506, -11.655, 21.416], [-1.525, -5.461, 21.862]]}}, {"contact_face": "(100)", "contact_strains_percent": [-6.1, -6.9], "area_angstrom2": 74.5, "formula": "Ga64O96Pd21Sb36", "electron_barrier_eV": 1.26, "hole_barrier_eV": 2.93, "interface_energy_J_per_m2": 1.61, "k_mesh": [4, 2, 1], "largest_force_eV_per_angstrom": 0.096, "relaxation_settled": true, "thickest_mixed_layer_angstrom": 0.0, "contact_atoms": 57, "contact_atoms_over_3.6_angstrom_from_the_semiconductors": 40, "structure_from_the_learned_potential": {"lattice_angstrom": [[-6.077, 0.0, 0.0], [0.0, -12.256, 0.0], [-1.31, 2.928, 39.811]], "species": ["Sb", "Sb", "Sb", "Sb", "Sb", "Sb", "Pd", "Pd", "Pd", "Pd", "Sb", "Sb", "Sb", "Pd", "O", "O", "O", "O", "Ga", "Ga", "Ga", "Ga", "O", "O", "O", "O", "Ga", "Ga", "Ga", "Ga", "O", "O", "O", "O", "O", "O", "O", "O", "Ga", "Ga", "Ga", "Ga", "O", "O", "O", "O", "Ga", "Ga", "Ga", "Ga", "O", "O", "O", "O", "O", "O", "O", "O", "Ga", "Ga", "Ga", "Ga", "O", "O", "O", "O", "Ga", "Ga", "Ga", "Ga", "O", "O", "O", "O", "O", "O", "O", "O", "Ga", "Ga", "Ga", "Ga", "O", "O", "O", "O", "Ga", "Ga", "Ga", "Ga", "O", "O", "O", "O", "O", "O", "O", "O", "Ga", "Ga", "Ga", "Ga", "O", "O", "O", "O", "Ga", "Ga", "Ga", "Ga", "O", "O", "O", "O", "O", "O", "O", "O", "Ga", "Ga", "Ga", "Ga", "O", "O", "O", "O", "Ga", "Ga", "Ga", "Ga", "O", "O", "O", "O", "O", "O", "O", "O", "Ga", "Ga", "Ga", "Ga", "O", "O", "O", "O", "Ga", "Ga", "Ga", "Ga", "O", "O", "O", "O", "O", "O", "O", "O", "Ga", "Ga", "Ga", "Ga", "O", "O", "O", "O", "Ga", "Ga", "Ga", "Ga", "O", "O", "O", "O", "Sb", "Sb", "Sb", "Sb", "Pd", "Pd", "Pd", "Pd", "Sb", "Sb", "Sb", "Sb", "Sb", "Sb", "Sb", "Pd", "Pd", "Pd", "Pd", "Sb", "Sb", "Sb", "Sb", "Sb", "Sb", "Sb", "Sb", "Pd", "Pd", "Pd", "Pd", "Sb", "Sb", "Sb", "Sb", "Sb", "Sb", "Sb", "Sb", "Pd", "Pd", "Pd", "Pd"], "cartesian_positions_angstrom": [[-1.505, -6.828, -15.353], [-6.057, -3.723, -15.322], [-1.339, -0.704, -14.882], [-6.044, -9.832, -14.889], [-3.14, -10.148, -13.725], [-3.11, -3.357, -13.553], [-0.884, -11.165, -12.778], [-5.766, -2.902, -12.802], [-1.444, -8.308, -12.683], [-4.808, -8.364, -12.683], [-3.113, -6.305, -12.544], [-4.618, -0.503, -12.526], [-0.041, -5.837, -12.529], [-2.091, -1.476, -12.108], [-1.531, -12.083, -10.736], [-4.572, -12.146, -10.633], [-3.052, -5.983, -10.578], [-6.067, -5.967, -10.546], [-0.006, -2.734, -10.296], [-1.511, -8.861, -10.263], [-4.582, -8.849, -10.235], [-2.966, -2.731, -10.156], [-3.052, -9.856, -9.946], [-4.51, -3.722, -9.946], [-0.006, -9.886, -9.887], [-1.487, -3.788, -9.829], [-3.015, -11.757, -9.515], [-0.043, -11.802, -9.5], [-1.521, -5.652, -9.392], [-4.551, -5.607, -9.394], [-0.014, -1.453, -8.879], [-1.521, -7.577, -8.851], [-4.56, -7.565, -8.841], [-3.031, -1.418, -8.822], [-4.56, -11.631, -8.135], [-1.522, -11.624, -8.121], [-3.04, -5.5, -8.068], [-6.065, -5.502, -8.058], [-4.56, -1.272, -7.444], [-1.523, -1.28, -7.427], [-3.042, -7.445, -7.42], [-6.072, -7.436, -7.415], [-4.557, -3.186, -7.135], [-3.04, -9.344, -7.132], [-6.073, -9.334, -7.114], [-1.525, -3.183, -7.099], [-4.559, -10.325, -6.798], [-1.517, -10.307, -6.79], [-0.002, -4.147, -6.772], [-3.042, -4.154, -6.766], [-4.554, -7.066, -6.271], [-3.042, -0.915, -6.269], [-1.521, -7.07, -6.277], [0.0, -0.923, -6.28], [-4.558, -10.779, -5.03], [-3.04, -4.655, -5.021], [-1.519, -10.78, -5.029], [0.001, -4.649, -5.024], [-4.557, -7.505, -4.484], [-3.038, -1.377, -4.484], [-1.519, -7.505, -4.484], [0.0, -1.377, -4.484], [-4.557, -2.371, -4.196], [-3.038, -8.498, -4.196], [-1.519, -2.371, -4.196], [0.0, -8.498, -4.196], [-4.557, -4.28, -3.866], [-3.038, -10.408, -3.866], [-1.519, -4.28, -3.866], [0.0, -10.408, -3.866], [-4.557, -6.171, -3.178], [-3.038, -0.043, -3.178], [-1.519, -6.171, -3.178], [0.0, -0.043, -3.178], [-4.557, -10.242, -2.462], [-3.038, -4.115, -2.462], [-1.519, -10.242, -2.462], [0.0, -4.115, -2.462], [-4.557, -12.133, -1.775], [-3.038, -6.005, -1.775], [-1.519, -12.133, -1.775], [0.0, -6.005, -1.775], [-4.557, -1.787, -1.445], [-3.038, -7.915, -1.445], [-1.519, -1.787, -1.445], [0.0, -7.915, -1.445], [-4.557, -8.908, -1.156], [-3.038, -2.78, -1.156], [-1.519, -8.908, -1.156], [0.0, -2.78, -1.156], [-4.557, -5.652, -0.616], [-3.038, -11.78, -0.616], [-1.519, -5.652, -0.616], [0.0, -11.78, -0.616], [-4.557, -9.376, 0.616], [-3.038, -3.248, 0.616], [-1.519, -9.376, 0.616], [0.0, -3.248, 0.616], [-4.557, -6.119, 1.156], [-3.038, -12.247, 1.156], [-1.519, -6.119, 1.156], [0.0, -12.247, 1.156], [-4.557, -0.985, 1.445], [-3.038, -7.113, 1.445], [-1.519, -0.985, 1.445], [0.0, -7.113, 1.445], [-4.557, -2.894, 1.775], [-3.038, -9.022, 1.775], [-1.519, -2.894, 1.775], [0.0, -9.022, 1.775], [-4.557, -4.785, 2.462], [-3.038, -10.913, 2.462], [-1.519, -4.785, 2.462], [0.0, -10.913, 2.462], [-4.557, -8.857, 3.178], [-3.038, -2.729, 3.178], [-1.519, -8.857, 3.178], [0.0, -2.729, 3.178], [-4.557, -10.747, 3.866], [-3.038, -4.619, 3.866], [-1.519, -10.747, 3.866], [0.0, -4.619, 3.866], [-4.557, -0.401, 4.196], [-3.038, -6.529, 4.196], [-1.519, -0.401, 4.196], [0.0, -6.529, 4.196], [-4.557, -7.522, 4.484], [-3.038, -1.394, 4.484], [-1.519, -7.522, 4.484], [0.0, -1.394, 4.484], [-4.558, -4.248, 5.019], [-3.033, -10.371, 5.03], [-1.521, -4.263, 5.035], [0.0, -10.379, 5.039], [-4.571, -7.989, 6.268], [-3.027, -1.852, 6.252], [-1.534, -7.969, 6.295], [0.011, -1.846, 6.264], [-4.568, -4.753, 6.762], [-1.525, -4.756, 6.795], [-3.019, -10.832, 6.796], [-6.063, -10.817, 6.82], [-0.005, -5.737, 7.098], [-4.542, -11.818, 7.116], [-1.504, -11.822, 7.129], [-3.052, -5.724, 7.138], [-4.545, -1.472, 7.38], [-1.508, -1.476, 7.389], [-3.055, -7.639, 7.429], [-0.022, -7.64, 7.46], [-4.541, -3.404, 8.056], [-1.508, -3.386, 8.067], [-3.044, -9.519, 8.137], [-0.02, -9.509, 8.156], [-3.047, -1.338, 8.769], [-4.56, -7.476, 8.813], [-0.001, -1.334, 8.831], [-1.507, -7.446, 9.011], [-3.008, -3.256, 9.401], [-6.021, -3.233, 9.426], [-4.588, -9.369, 9.534], [-1.654, -9.321, 9.634], [-6.029, -5.108, 9.789], [-4.706, -11.286, 9.884], [-2.924, -5.118, 9.897], [-1.647, -11.302, 9.94], [-4.477, -6.065, 9.994], [-3.18, -0.024, 10.083], [-0.14, -0.086, 10.23], [-1.415, -6.108, 10.424], [-1.474, -2.854, 10.578], [-4.495, -2.937, 10.607], [-0.071, -9.122, 10.754], [-3.162, -9.099, 10.784], [-4.156, -1.55, 12.106], [-4.691, -6.887, 12.44], [-5.906, -10.114, 12.486], [-1.564, -2.928, 12.564], [-0.397, -0.419, 12.764], [-0.93, -5.801, 13.016], [-3.557, -9.227, 13.077], [-5.382, -3.296, 13.786], [-2.749, -11.67, 14.0], [-3.317, -5.065, 14.075], [-1.32, -8.242, 14.033], [-6.129, -5.287, 15.582], [-6.036, -11.514, 15.512], [-4.223, -8.467, 15.563], [-4.28, -2.206, 15.833], [-0.536, -3.01, 16.727], [-0.53, -9.101, 16.496], [-3.753, -6.087, 16.565], [-3.574, 0.136, 16.595], [-1.414, -6.846, 17.599], [-1.247, -0.671, 17.598], [-2.863, -3.837, 17.638], [-2.826, -9.843, 17.614], [-5.896, -3.783, 19.135], [-5.888, -9.849, 19.015], [-4.385, -6.852, 19.108], [-4.282, -0.673, 19.1], [-0.645, -6.068, 20.095], [-0.547, 0.104, 20.069], [-3.58, -3.009, 20.108], [-3.584, -9.145, 20.131], [-1.218, -8.416, 21.036], [-1.235, -2.238, 20.998], [-3.014, -5.376, 21.131], [-2.906, -11.478, 21.126], [-5.951, -5.456, 22.63], [-5.981, -11.445, 22.604], [-4.177, -8.644, 22.794], [-4.305, -2.327, 22.614], [-0.582, -3.077, 23.394], [-0.603, -9.112, 23.507], [-3.606, -6.236, 23.625], [-3.657, 0.018, 23.621]]}, "structure_relaxed_in_r2scan": {"lattice_angstrom": [[-6.077, 0.0, 0.0], [0.0, -12.256, 0.0], [-1.34, 2.916, 39.812]], "species": ["Sb", "Sb", "Sb", "Sb", "Sb", "Sb", "Pd", "Pd", "Pd", "Pd", "Sb", "Sb", "Sb", "Pd", "O", "O", "O", "O", "Ga", "Ga", "Ga", "Ga", "O", "O", "O", "O", "Ga", "Ga", "Ga", "Ga", "O", "O", "O", "O", "O", "O", "O", "O", "Ga", "Ga", "Ga", "Ga", "O", "O", "O", "O", "Ga", "Ga", "Ga", "Ga", "O", "O", "O", "O", "O", "O", "O", "O", "Ga", "Ga", "Ga", "Ga", "O", "O", "O", "O", "Ga", "Ga", "Ga", "Ga", "O", "O", "O", "O", "O", "O", "O", "O", "Ga", "Ga", "Ga", "Ga", "O", "O", "O", "O", "Ga", "Ga", "Ga", "Ga", "O", "O", "O", "O", "O", "O", "O", "O", "Ga", "Ga", "Ga", "Ga", "O", "O", "O", "O", "Ga", "Ga", "Ga", "Ga", "O", "O", "O", "O", "O", "O", "O", "O", "Ga", "Ga", "Ga", "Ga", "O", "O", "O", "O", "Ga", "Ga", "Ga", "Ga", "O", "O", "O", "O", "O", "O", "O", "O", "Ga", "Ga", "Ga", "Ga", "O", "O", "O", "O", "Ga", "Ga", "Ga", "Ga", "O", "O", "O", "O", "O", "O", "O", "O", "Ga", "Ga", "Ga", "Ga", "O", "O", "O", "O", "Ga", "Ga", "Ga", "Ga", "O", "O", "O", "O", "Sb", "Sb", "Sb", "Sb", "Pd", "Pd", "Pd", "Pd", "Sb", "Sb", "Sb", "Sb", "Sb", "Sb", "Sb", "Pd", "Pd", "Pd", "Pd", "Sb", "Sb", "Sb", "Sb", "Sb", "Sb", "Sb", "Sb", "Pd", "Pd", "Pd", "Pd", "Sb", "Sb", "Sb", "Sb", "Sb", "Sb", "Sb", "Sb", "Pd", "Pd", "Pd", "Pd"], "cartesian_positions_angstrom": [[-1.543, -6.894, -15.433], [-6.129, -3.845, -15.343], [-1.09, -0.869, -14.795], [-6.034, -9.874, -14.752], [-3.108, -10.237, -13.99], [-3.203, -3.274, -13.579], [-0.957, -11.259, -12.764], [-5.789, -2.714, -12.907], [-1.491, -8.439, -12.643], [-4.684, -8.43, -12.726], [-3.068, -6.279, -12.59], [-4.586, -0.389, -12.514], [-0.06, -6.132, -12.517], [-2.101, -1.492, -12.06], [-1.534, -12.096, -10.697], [-4.563, -12.124, -10.599], [-3.057, -5.934, -10.6], [-6.07, -5.93, -10.543], [-0.024, -2.698, -10.338], [-1.509, -8.882, -10.22], [-4.575, -8.837, -10.26], [-2.988, -2.729, -10.139], [-3.054, -9.85, -9.887], [-4.543, -3.69, -9.927], [0.006, -9.883, -9.854], [-1.487, -3.754, -9.81], [-3.014, -11.746, -9.494], [-0.039, -11.79, -9.486], [-1.526, -5.626, -9.418], [-4.553, -5.587, -9.422], [-0.013, -1.438, -8.857], [-1.523, -7.557, -8.841], [-4.557, -7.552, -8.835], [-3.035, -1.412, -8.791], [-4.56, -11.621, -8.104], [-1.521, -11.612, -8.096], [-3.043, -5.483, -8.073], [-6.067, -5.489, -8.057], [-4.56, -1.26, -7.446], [-1.521, -1.268, -7.43], [-3.044, -7.422, -7.435], [-6.07, -7.41, -7.43], [-4.556, -3.17, -7.097], [-3.039, -9.315, -7.091], [-6.076, -9.306, -7.082], [-1.525, -3.168, -7.064], [-4.56, -10.3, -6.799], [-1.517, -10.287, -6.786], [-0.001, -4.138, -6.779], [-3.042, -4.146, -6.77], [-4.553, -7.054, -6.261], [-3.041, -0.91, -6.254], [-1.522, -7.058, -6.268], [-0.0, -0.92, -6.266], [-4.558, -10.76, -5.021], [-3.04, -4.64, -5.012], [-1.518, -10.763, -5.018], [0.001, -4.633, -5.016], [-4.557, -7.505, -4.484], [-3.038, -1.377, -4.484], [-1.519, -7.505, -4.484], [0.0, -1.377, -4.484], [-4.557, -2.371, -4.196], [-3.038, -8.498, -4.196], [-1.519, -2.371, -4.196], [0.0, -8.498, -4.196], [-4.557, -4.28, -3.866], [-3.038, -10.408, -3.866], [-1.519, -4.28, -3.866], [0.0, -10.408, -3.866], [-4.557, -6.171, -3.178], [-3.038, -0.043, -3.178], [-1.519, -6.171, -3.178], [0.0, -0.043, -3.178], [-4.557, -10.242, -2.462], [-3.038, -4.115, -2.462], [-1.519, -10.242, -2.462], [0.0, -4.115, -2.462], [-4.557, -12.133, -1.775], [-3.038, -6.005, -1.775], [-1.519, -12.133, -1.775], [0.0, -6.005, -1.775], [-4.557, -1.787, -1.445], [-3.038, -7.915, -1.445], [-1.519, -1.787, -1.445], [0.0, -7.915, -1.445], [-4.557, -8.908, -1.156], [-3.038, -2.78, -1.156], [-1.519, -8.908, -1.156], [0.0, -2.78, -1.156], [-4.557, -5.652, -0.616], [-3.038, -11.78, -0.616], [-1.519, -5.652, -0.616], [0.0, -11.78, -0.616], [-4.557, -9.376, 0.616], [-3.038, -3.248, 0.616], [-1.519, -9.376, 0.616], [0.0, -3.248, 0.616], [-4.557, -6.119, 1.156], [-3.038, -12.247, 1.156], [-1.519, -6.119, 1.156], [0.0, -12.247, 1.156], [-4.557, -0.985, 1.445], [-3.038, -7.113, 1.445], [-1.519, -0.985, 1.445], [0.0, -7.113, 1.445], [-4.557, -2.894, 1.775], [-3.038, -9.022, 1.775], [-1.519, -2.894, 1.775], [0.0, -9.022, 1.775], [-4.557, -4.785, 2.462], [-3.038, -10.913, 2.462], [-1.519, -4.785, 2.462], [0.0, -10.913, 2.462], [-4.557, -8.857, 3.178], [-3.038, -2.729, 3.178], [-1.519, -8.857, 3.178], [0.0, -2.729, 3.178], [-4.557, -10.747, 3.866], [-3.038, -4.619, 3.866], [-1.519, -10.747, 3.866], [0.0, -4.619, 3.866], [-4.557, -0.401, 4.196], [-3.038, -6.529, 4.196], [-1.519, -0.401, 4.196], [0.0, -6.529, 4.196], [-4.557, -7.522, 4.484], [-3.038, -1.394, 4.484], [-1.519, -7.522, 4.484], [0.0, -1.394, 4.484], [-4.558, -4.263, 5.012], [-3.034, -10.385, 5.022], [-1.521, -4.274, 5.024], [0.001, -10.388, 5.028], [-4.568, -7.987, 6.262], [-3.024, -1.851, 6.242], [-1.529, -7.967, 6.285], [0.016, -1.841, 6.257], [-4.567, -4.758, 6.769], [-1.524, -4.756, 6.797], [-3.018, -10.834, 6.801], [-6.062, -10.818, 6.821], [-0.005, -5.742, 7.072], [-4.541, -11.82, 7.086], [-1.501, -11.825, 7.092], [-3.049, -5.73, 7.109], [-4.539, -1.47, 7.394], [-1.505, -1.477, 7.402], [-3.049, -7.639, 7.439], [-0.019, -7.64, 7.473], [-4.531, -3.402, 8.049], [-1.498, -3.385, 8.054], [-3.038, -9.516, 8.126], [-0.014, -9.508, 8.146], [-3.034, -1.332, 8.75], [-4.554, -7.472, 8.809], [0.01, -1.324, 8.822], [-1.498, -7.449, 8.975], [-2.998, -3.251, 9.402], [-6.002, -3.237, 9.425], [-4.572, -9.37, 9.534], [-1.635, -9.329, 9.623], [-6.002, -5.114, 9.768], [-4.675, -11.274, 9.859], [-2.913, -5.116, 9.858], [-1.622, -11.298, 9.908], [-4.456, -6.076, 10.034], [-3.152, -0.03, 10.117], [-0.11, -0.067, 10.243], [-1.4, -6.094, 10.413], [-1.449, -2.878, 10.554], [-4.486, -2.927, 10.609], [-0.056, -9.138, 10.749], [-3.138, -9.083, 10.766], [-4.092, -1.518, 12.109], [-4.704, -6.851, 12.481], [-5.916, -10.091, 12.504], [-1.51, -2.838, 12.533], [-0.348, -0.422, 12.81], [-0.94, -5.758, 13.028], [-3.546, -9.216, 13.042], [-5.292, -3.419, 13.656], [-2.756, -11.714, 13.951], [-3.283, -5.129, 14.168], [-1.32, -8.216, 14.048], [-6.158, -5.235, 15.608], [-6.054, -11.57, 15.525], [-4.204, -8.49, 15.518], [-4.443, -2.247, 15.805], [-0.645, -3.016, 16.796], [-0.52, -9.125, 16.453], [-3.806, -6.13, 16.58], [-3.586, 0.066, 16.541], [-1.412, -6.866, 17.549], [-1.268, -0.668, 17.645], [-2.991, -3.846, 17.6], [-2.839, -9.917, 17.549], [-5.973, -3.757, 19.167], [-5.937, -9.852, 18.964], [-4.407, -6.871, 19.07], [-4.325, -0.682, 19.056], [-0.662, -6.078, 20.018], [-0.58, 0.128, 20.099], [-3.62, -3.006, 20.045], [-3.604, -9.174, 20.016], [-1.228, -8.402, 21.0], [-1.296, -2.222, 21.026], [-3.045, -5.369, 21.028], [-2.981, -11.491, 21.108], [-5.924, -5.552, 22.52], [-6.051, -11.489, 22.648], [-4.116, -8.772, 22.637], [-4.334, -2.389, 22.538], [-0.585, -3.189, 23.343], [-0.552, -9.081, 23.464], [-3.534, -6.343, 23.441], [-3.733, -0.029, 23.592]]}}], "notes_on_the_results": {"notes": ["the search could add or remove atoms at the chemical potentials given, as if from a reservoir, and the interface energy includes what that gained; had the two crystals been their only source, with pure elements left over, the same cells would give 1.70 J/m², or less if those elements reacted in turn", "the valence edge is the highest level on the k-mesh, without spin–orbit coupling, so the gap and the hole barrier may be a little over this method's converged values"]}, "run_times": ["structure search with the learned potential PET-MAD, 2 runs (208 to 217 atoms): 989 to 1,013 s each on 16 vCPUs (AMD EPYC).", "r²SCAN relaxation, 2 runs (208 to 217 atoms): 508 to 1,012 s each on 16 vCPUs (Intel Xeon).", "r²SCAN single point (208 atoms): 958 s on 16 vCPUs (Intel Xeon).", "r²SCAN single point (217 atoms): 376 s on 16 vCPUs (Intel Xeon)."]}